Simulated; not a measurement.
{"formula": "Ca2Sb2O2Se3", "space_group": "C2/m", "property": "spin–orbit splittings at the band edges", "method": {"name": "r²SCAN with spin–orbit coupling", "program": "dft", "known_error": "In our tests on 11 semiconductors with no atom heavier than tellurium, r²SCAN's split-off energies were typically 5% under the measured ones (in Carrier and Wei, arXiv:cond-mat/0403409), while its gaps are usually too narrow, and its spin splittings have had only one test against measurement (Sakano et al., arXiv:1205.3005)."}, "notes": ["The bands, and so the gap, were made self-consistent with spin–orbit coupling, with no atom moved.", "The crystal has an inversion, which with time reversal keeps every level twofold, so no band's spins are split.", "Coordinates of k are in the reciprocal axes of the conventional cell."], "caution": "The crystal's structure or ground state is in some doubt; see the notes after the results.", "structure": {"cell": {"a": 12.988, "b": 3.924, "c": 9.194, "beta": 122.1}, "sites": [["Ca", "4i", 0.1129, 0, 0.4014], ["Sb", "4i", 0.305, 0, 0.8567], ["O", "4i", 0.3133, 0, 0.648], ["Se", "2a", 0, 0, 0], ["Se", "4i", 0.3758, 0, 0.3034]], "relaxed_in": "r²SCAN", "starting_structure": "a calculated one, made by putting other elements into a structure from the Materials Project or the Crystallography Open Database and relaxing it with the learned potential PET-OMat"}, "values": {"r²SCAN_gap_without_the_coupling_eV": 0.44, "r²SCAN_gap_with_the_coupling_eV": 0.41, "valence_top_at": "zone-boundary point k = (1, 0, 0)", "conduction_bottom_at": "near k = (0.99, 0.32, 0.01)", "valence_spin_splitting_meV": 0, "valence_spin_splitting_coefficient_α_eV_Å": 0, "conduction_spin_splitting_meV": 0, "conduction_spin_splitting_coefficient_α_eV_Å": 0}, "ground_state": {"method": "r²SCAN", "program": "dft", "energy_above_hull_meV_per_atom": 4, "magnetic_order": "none"}, "notes_on_the_results": {"notes": ["Without the coupling, neither edge is a threefold level that lies clear of the other bands, so no split-off energy is given.", "The remaining notes are on the crystal's structure and ground state.", "In r²SCAN, a gap as narrow as this crystal's is often half the real one, or less."]}, "run_times": {"this_property": ["r²SCAN+SOC single point with band energies (9 atoms, 81 k-points, with a search for the band edges over many further k-points): 16 s on 16 vCPUs (AMD EPYC)."]}}